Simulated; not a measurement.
{"formula": "Li2ZrSn3S6", "space_group": "C2/m", "property": "spin–orbit splittings at the band edges", "method": {"name": "r²SCAN with spin–orbit coupling", "program": "dft", "known_error": "In our tests on 11 semiconductors with no atom heavier than tellurium, r²SCAN's split-off energies were typically 5% under the measured ones (in Carrier and Wei, arXiv:cond-mat/0403409), while its gaps are usually too narrow, and its spin splittings have had only one test against measurement (Sakano et al., arXiv:1205.3005)."}, "notes": ["The bands, and so the gap, were made self-consistent with spin–orbit coupling, with no atom moved.", "The crystal has an inversion, which with time reversal keeps every level twofold, so no band's spins are split.", "Coordinates of k are in the reciprocal axes of the conventional cell."], "values": {"r²SCAN_gap_without_the_coupling_eV": 0.89, "r²SCAN_gap_with_the_coupling_eV": 0.88, "valence_top_at": "zone-boundary point k = (0, 0, 0.5)", "conduction_bottom_at": "zone-boundary point k = (0, 1, 0.5)", "valence_spin_splitting_meV": 0, "valence_spin_splitting_coefficient_α_eV_Å": 0, "conduction_spin_splitting_meV": 0, "conduction_spin_splitting_coefficient_α_eV_Å": 0}, "structure": {"cell": {"a": 6.783, "b": 11.877, "c": 6.88, "beta": 106.64}, "sites": [["Li", "4g", 0, 0.3061, 0], ["Zr", "2a", 0, 0, 0], ["Sn", "2d", 0, 0.5, 0.5], ["Sn", "4h", 0, 0.1633, 0.5], ["S", "4i", 0.2202, 0, 0.7443], ["S", "8j", 0.2351, 0.1518, 0.2137]], "relaxed_in": "r²SCAN", "starting_structure": "a calculated one from the Alexandria database"}, "ground_state": {"method": "r²SCAN", "program": "dft", "energy_above_hull_meV_per_atom": 91, "magnetic_order": "none"}, "notes_on_the_results": {"notes": ["Without the coupling, neither edge is a threefold level that lies clear of the other bands, so no split-off energy is given.", "The remaining notes are on the crystal's structure and ground state.", "At its size, the gap in r²SCAN is typically 20 to 40% too narrow, by our tests, and can be under half the real one."]}, "run_times": {"this_property": ["r²SCAN+SOC single point with band energies (12 atoms, 4×4×4 k-mesh, with a search for the band edges over many further k-points): 9 s on 16 vCPUs (AMD EPYC)."]}}